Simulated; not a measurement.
{"formula": "Bi2WO4(TeO3)2", "space_group": "C2/c", "property": "point defect", "of": {"defect": "interstitial O"}, "method": {"name": "HSE06 supercell at one k-point, with the atoms held where r²SCAN+rVV10 left them after a search in PBEsol, and corrected for its size", "program": "VASP 6.6.1, with our DFT code for the band gap and the permittivities, and pydefect 0.10.1 for the correction"}, "notes": ["Charges from 0 to −2 were calculated, in a supercell of 90 atoms whose images lie 10.4 Å apart. There, at one mean-value k-point, away from Γ, VASP relaxed nine defect structures with PBEsol, and then, with r²SCAN+rVV10, the best at each charge that the defect held. A relaxation stops, often at its first step in the second functional, once it is predicted to gain under 4 meV more in the first or 8 meV in the second, and that gain is counted. One that runs out of steps may have up to 50 meV left. The size correction (after Kumagai and Oba) uses a static permittivity of 17 to 32 by axis.", "Only its likeliest places were calculated, so a lower one may have been missed. Only the nearest neighbours are listed, so longer bonds may be left out.", "In such a compound of Bi and W, HSE06's gap may be too wide as well as too narrow, and the levels' depths err with it.", "The remaining notes are on the crystal's structure and ground state.", "Without spin–orbit coupling, a wide gap in r²SCAN+rVV10 of an oxide of Bi is typically within about 10% of the measured edge of absorption.", "With spin–orbit coupling a gap in r²SCAN+rVV10 is usually too narrow, so it needn't be nearer the real one than the gap without."], "caution": "The crystal's structure or ground state is in some doubt; see the notes after the results.", "structure": {"cell": {"a": 12.478, "b": 5.584, "c": 12.224, "beta": 91.19}, "sites": [["Bi", "8f", 0.0921, 0.2443, 0.0463], ["W", "4e", 0, 0.8142, 0.25], ["Te", "8f", 0.1928, 0.2682, 0.3581], ["O", "8f", 0.0021, 0.0961, 0.8998], ["O", "8f", 0.0761, 0.3942, 0.4383], ["O", "8f", 0.1101, 0.3849, 0.7409], ["O", "8f", 0.1156, 0.1096, 0.2453], ["O", "8f", 0.2186, -0.0024, 0.4499]], "relaxed_in": "r²SCAN+rVV10", "starting_structure": "a calculated one from the Materials Project"}, "values": {"host_band_gap_eV": 3.9, "stable_charges": [0, -2], "further_charges_may_be_stable": true, "transition_levels": [{"charges": "0/-2", "above_valence_band_eV": 1.92, "below_conduction_band_eV": 1.99}]}, "ground_state": {"method": "r²SCAN+rVV10", "program": "our DFT code", "energy_above_hull_meV_per_atom": 0, "magnetic_order": "none"}, "notes_on_the_results": {"notes": ["VASP then ran HSE06 on four of the defect's structures and on the perfect cell, with the atoms held. Those are the states that were stable in r²SCAN or might become so, and the hybrid hasn't tested any other charge. The valence-band top is the perfect cell's highest level, moved by r²SCAN's step from its k-point to the true top, and the gap of 3.9 eV is HSE06's by our DFT code. These values leave out spin–orbit coupling, which narrows the ground state's gap by 0.27 eV.", "As the Fermi level rises through the gap, the defect's charge goes from 0 to −2. (0/−2) lies 1.92 eV above the valence-band top and 1.99 eV below the conduction-band bottom. It takes more than one electron at once (negative U), and there the charge −1 lies 0.53 eV higher. No positive state was found to be stable in the gap.", "Counting from the valence-band top, the study from r²SCAN+rVV10's energies, in the same gap, has (0/−2) at 1.82 eV.", "At a charge of −2, it has 2 Te at 2.03 to 2.11 Å, 1 Bi at 2.31 Å and 1 O at 2.45 Å, and one O atom has moved 1.2 Å away from it. At a charge of 0, it has 1 Te at 1.79 Å.", "No run was made at a positive charge, since the search stops where PBEsol shows no level of the defect's own for more holes, so such a state isn't ruled out.", "The remaining notes are on the crystal's structure and ground state.", "The ground state's band edges weren't searched for again with spin–orbit coupling, so its gap with that may be too wide."], "on_the_method": {"known_error": "This sort of defect wasn't checked systematically, but donors' levels deeper than 0.1 eV were 0.3 eV from measured ones on average, and anion vacancies' 0.5 eV."}}, "run_times": {"this_property": ["Our DFT code, r²SCAN single point (30 atoms, 24 k-points): 17 s on 4 vCPUs (AMD EPYC).", "Our DFT code, r²SCAN single point (30 atoms, 108 k-points): 17 s on 16 vCPUs (AMD EPYC).", "Our DFT code, r²SCAN single point with band energies, 2 runs (30 atoms, 24 k-points): 10 s (bands at 44 k-points) and 10 s (bands at 12 k-points) on 16 vCPUs (AMD EPYC).", "Our DFT code, HSE06 single point with band energies (30 atoms, 24 k-points, bands at 1 k-point): 2.9 min on 16 vCPUs (AMD EPYC).", "Our DFT code, r²SCAN single point with band energies (30 atoms, 60 k-points, bands at 4 k-points): 19 s on 16 vCPUs (Intel Xeon).", "Our DFT code, r²SCAN DFPT Γ-point phonons, permittivity and Born charges with their ground state (30 atoms, 24 k-points, further k-points of its own for the field's response): 1.8 min on 16 vCPUs (Intel Xeon).", "pydefect, finite-size charge corrections, 16 runs: 2 to 4 s each on 4 vCPUs, summing to 43 s.", "Its runs, timed or not, include those on the perfect crystal, and the semilocal search for the defect's structures."]}}